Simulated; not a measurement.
{"formula": "Bi6WO12", "space_group": "R-3", "property": "point defect", "of": {"defect": "W on Bi's site"}, "method": {"name": "HSE06 supercell at one k-point, with the atoms held where r²SCAN+rVV10 left them after a search in PBEsol, and corrected for its size", "program": "VASP 6.6.1, with our DFT code for the band gap and the permittivities, and pydefect 0.10.1 for the correction"}, "notes": ["Charges from +3 to +1 were calculated, in a supercell of 76 atoms whose images lie 10.4 Å apart. There, at one mean-value k-point, away from Γ, VASP relaxed twelve defect structures with PBEsol, and then, with r²SCAN+rVV10, the best at each charge that the defect held. A relaxation stops, often at its first step in the second functional, once it is predicted to gain under 4 meV more in the first or 8 meV in the second, and that gain is counted. One that runs out of steps may have up to 50 meV left. The size correction (after Kumagai and Oba) uses a static permittivity of 37 to 82 by axis.", "Where W has a partly filled d or f shell, its levels are less sure, since its structures and spins come from semilocal functionals, and a hybrid too can misplace such a shell.", "Only the nearest neighbours are listed, so longer bonds may be left out.", "In such a compound of Bi and W, HSE06's gap may be too wide as well as too narrow, and the levels' depths err with it.", "The remaining notes are on the crystal's structure and ground state.", "Without spin–orbit coupling, a wide gap in r²SCAN+rVV10 of an oxide of Bi is typically within about 10% of the measured edge of absorption.", "With spin–orbit coupling a gap in r²SCAN+rVV10 is usually too narrow, so it needn't be nearer the real one than the gap without."], "caution": "Some of these results are doubtful; see the notes after them.", "structure": {"cell": {"a": 10.357, "c": 9.315}, "sites": [["Bi", "18f", 0.0474, 0.2407, 0.6582], ["W", "3a", 0, 0, 0], ["O", "18f", 0.0423, 0.1704, 0.8835], ["O", "18f", 0.0398, 0.2012, 0.3869]], "relaxed_in": "r²SCAN+rVV10", "starting_structure": "a calculated one from the Alexandria database"}, "values": {"host_band_gap_eV": 3.33, "stable_charges": null, "transition_levels": [{"charges": "+3/+1", "above_valence_band_eV": 2.18, "below_conduction_band_eV": 1.15}, {"charges": "+1/0", "above_valence_band_eV": null, "below_conduction_band_eV": null}]}, "ground_state": {"method": "r²SCAN+rVV10", "program": "our DFT code", "energy_above_hull_meV_per_atom": 16, "magnetic_order": "none"}, "notes_on_the_results": {"notes": ["VASP then ran HSE06 on four of the defect's structures and on the perfect cell, with the atoms held. Those are the states that were stable in r²SCAN or might become so, with any other spin that lay lowest in PBEsol but that neither of the two could hold, and the hybrid hasn't tested any other charge. The valence-band top is the perfect cell's highest level, moved by r²SCAN's step from its k-point to the true top, and the gap of 3.3 eV is HSE06's by our DFT code. These values leave out spin–orbit coupling, which narrows the ground state's gap by 0.53 eV.", "The study in r²SCAN has these doubts. No charge more negative than +1 was calculated. The defect may rearrange again to take more carriers, so which of those are stable isn't known. The hybrid ran only on its structures, so a level beside a charge of 0 isn't settled here either.", "As the Fermi level rises through the gap, the defect's charge seems to go from +3 to +1, then 0. (+3/+1) lies 2.18 eV above the valence-band top and 1.15 eV below the conduction-band bottom. It takes more than one electron at once (negative U), and there the charge +2 lies 0.42 eV higher. (+1/0) isn't settled: at a charge of 0, its electron might trap itself in so polar a crystal, and no distortion that would trap it was calculated. It isn't known whether the defect can turn negative.", "Counting from the valence-band top, the study from r²SCAN+rVV10's energies, in the same gap, has (+3/+1) at 2.14 eV; (+1/0) not settled. Not all of that study's levels are settled.", "At a charge of +3, it has 5 O at 1.80 to 2.43 Å, where Bi had 4 O at 2.16 to 2.56 Å, and 2 O atoms have moved 1.1 to 1.2 Å towards the defect's site. At a charge of +1, it has 5 O at 1.79 to 1.99 Å, where Bi had 4 O at 2.16 to 2.56 Å (of which 1 O is now 3.31 Å away), and lies 0.4 Å off the site, and 3 O atoms have moved 0.9 to 1.1 Å off their sites."], "on_the_method": {"known_error": "This sort of defect wasn't checked systematically, but donors' levels deeper than 0.1 eV were 0.3 eV from measured ones on average, and anion vacancies' 0.5 eV."}}, "run_times": {"this_property": ["Our DFT code, r²SCAN single point, 2 runs (19 atoms): 6 s (54 k-points) and 16 s (162 k-points) on 4 vCPUs (Intel Xeon 6975P-C).", "Our DFT code, r²SCAN single point with band energies, 3 runs (19 atoms): from 12 s (54 k-points, bands at 40 k-points) to 15 s (54 k-points, bands at 47 k-points) on 4 vCPUs, summing to 39 s.", "Our DFT code, HSE06 single point with band energies (19 atoms, 54 k-points, bands at 3 k-points): 2.0 min on 16 vCPUs (AMD EPYC).", "Our DFT code, r²SCAN DFPT Γ-point phonons, permittivity and Born charges with their ground state (19 atoms, 4×4×4 k-mesh, further k-points of its own for the field's response): 67 s on 16 vCPUs (AMD EPYC).", "pydefect, finite-size charge corrections, 30 runs: 2 to 10 s each on 4 vCPUs (AMD EPYC), summing to 2.0 min.", "Its runs, timed or not, include those on the perfect crystal, and the semilocal search for the defect's structures."]}}